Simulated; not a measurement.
{"property": "XPS core-level shifts at a defect", "host": "diamond", "formula": "C", "space_group": "Fd-3m", "defect": "Ge on a site of C next to N on a site of C", "symbol": "Ge_C–N_C(+1)", "charge": 1, "series": ["Core-level shifts of Ge in diamond", "Core-level shifts of N in diamond", "Core-level shifts of the host's atoms around a guest on a site of C next to N on a site of C in diamond"], "method": "Every value is calculated by DFT, and not measured, in the plane-wave PAW program VASP 6.6.1. The cell has 216 sites, on a lattice from r²SCAN in our DFT code, with one mean-value k-point, a cutoff of 410 eV, a finer grid for the density than usual and the PAW files C, Ge_d_GW and N. The start is the lowest state of this charge in an earlier search of many sites, shapes and spins, in r²SCAN and HSE06. Its relaxation is in the meta-GGA r²SCAN, as a closed shell. That state's bonds, charges and core levels are used to choose at most three atoms, within 5.5 Å of the defect. On that structure, r²SCAN, the screened hybrid HSE06 and the GGA PBEsol give each one's binding energy as the difference of two total energies (ΔSCF), without and with a whole core hole. Its electron leaves the cell, the valence electrons relax, and the atoms and the other core electrons are held. The hole has no spin, and there is no spin–orbit coupling. Such an energy holds a constant of the PAW file, so only its shift is given, from a reference in the same supercell. Our own code aligns each cell with the perfect one by its far atoms' core levels, and takes out the potential of a charged defect's images, as Kumagai and Oba's point charges (Phys. Rev. B 89, 195205) in the crystal's calculated static permittivity. The warm-ups start from neutral atoms' density, which in a charged cell draws a harmless warning from VASP's mixer (BRMIX).", "definitions": "A positive shift is to a higher binding energy. It's that between two peaks of one sample, with one Fermi level, in the limit of few defects. A defect that moves the Fermi level also moves all the peaks together, which isn't counted. A charged defect's own potential is counted, with no screening by free carriers or by a nearby defect of the other sign. The initial-state part is from the Kohn–Sham core level in the ground state, and the screening part is the rest, which is negative where the electrons screen the hole better than at the reference. The final state is the one that an SCF with a closed shell reached, and there are no satellites, widths or intensities. Few atoms lie beside a dilute defect, so a shift doesn't show that its peak could be seen. A small v is a vacancy.", "lab_check": "This method missed its lab check, whose mark was a mean miss of 25%. On 36 shifts of a host's atom with one or two known bonds changed, r²SCAN's mean miss was 0.63 eV, or 56% of the measured shifts' mean size (59% in HSE06 and 52% in PBEsol). Of the 34 that were measured at 0.3 eV or more, it gave 33 the right sign and 1 almost no shift, but it gave the smaller shift of Si–H in silicon the wrong sign. All are lines of O, C, Si, Ge or As, so no metal's line was checked, and none was measured at a lone defect in a bulk crystal. They are of the same bond at a surface, at an interface or in a film, where its strain, screening and charge differ. Our shift was too large in 13 of the 14 where our defect was charged (mostly O–H), and too small in 15 of the 22 where it was neutral. On 6 shifts between two forms of a guest, mostly in heavily doped or implanted samples, r²SCAN's mean miss was 2.55 eV (89%), with every sign right. Most of that miss is from two shifts in SiO₂ between forms of opposite charge, which it made about 2.5 times too large.", "known_error": "In our tests in r²SCAN, a cell about twice as large moved 35 shifts at 16 charged defects by a mean 0.02 eV (1.5% of their mean size) and at most 0.08, and 12 shifts at 6 neutral ones by a mean 0.04 eV (6%) and at most 0.15, at a deep defect in silicon. A cutoff of 600 eV with harder PAW files for the light elements moved 20 shifts by a mean 0.01 eV (0.7%). Like atoms' core levels in the perfect cells differ by up to 0.04 eV, and mostly by under 0.01, so a shift of under 0.1 eV means little. Searching 61 defects again, with three times the random moves, found a lower state at 7 of their 183 stable charges (4%).", "notes": ["With one k-point, atoms that should be alike beside a deep defect in silicon can differ in their places and shifts, and the most shifted of them is the one given. This host has shown the same error."], "lines": [{"line": "Ge 2p", "atom": "Ge1", "which": "the defect's own Ge", "neighbours_in_r²SCAN": "3 C at 1.76 Å and 1 N at 1.79 Å", "against": "the line of Ge_C(0) in the same crystal", "shift_eV": {"r²SCAN": 1.75, "HSE06": 1.79, "PBEsol": 1.71}, "agreement_between_methods": "The three methods agree on the sign. They span 0.08 eV, or 5% of their mean size.", "parts_in_r²SCAN_eV": {"initial_state": 1.63, "screening": 0.12}, "alignment_and_images_included_in_r²SCAN_eV": 0.63, "reference_sites_in_r²SCAN": [{"neighbours": "4 C at 1.77 Å"}]}, {"line": "N 1s", "atom": "N2", "which": "the defect's own N", "neighbours_in_r²SCAN": "3 C at 1.52 Å and 1 Ge at 1.79 Å", "against": "the line of N_C(+1) in the same crystal", "shift_eV": {"r²SCAN": -0.91, "HSE06": -0.97, "PBEsol": -0.9}, "agreement_between_methods": "The three methods agree on the sign. They span 0.07 eV, or 8% of their mean size.", "parts_in_r²SCAN_eV": {"initial_state": -1.11, "screening": 0.2}, "alignment_and_images_included_in_r²SCAN_eV": 0.05, "reference_sites_in_r²SCAN": [{"neighbours": "4 C at 1.56 Å"}]}, {"line": "C 1s", "atom": "C4", "which": "the C whose bonds the defect changes most, or one of several such, which is on or near a site of its own, 1.5 Å from the nearest part of the defect", "neighbours_in_r²SCAN": "1 N at 1.52 Å and 3 C at 1.52 to 1.56 Å", "against": "the line of C in the perfect crystal", "shift_eV": {"r²SCAN": 2.21, "HSE06": 2.28, "PBEsol": 2.16}, "agreement_between_methods": "The three methods agree on the sign. They span 0.12 eV, or 5% of their mean size.", "parts_in_r²SCAN_eV": {"initial_state": 2.25, "screening": -0.04}, "alignment_and_images_included_in_r²SCAN_eV": 0.68, "reference_sites_in_r²SCAN": [{"neighbours": "4 C at 1.54 Å"}]}], "structure_in_r²SCAN": {"shape": "One Ge lies on a 4-fold site of C, with 3 C at 1.76 Å and 1 N at 1.79 Å. One N lies on a 4-fold site of C, with 3 C at 1.52 Å and 1 Ge at 1.79 Å. Those two atoms are 1.79 Å apart.", "largest_force_eV_per_Å": 0.02, "triplet_above_the_closed_shell_at_this_structure_and_k_point_eV": 4.57, "nearest_and_most_shifted_atoms": {"columns": "atom, x, y and z (Å from the defect's middle), and initial-state shift (eV; C 1s, Ge 2p and N 1s) from its own site in the perfect crystal, or for one of the defect's own atoms from its reference", "rows": ["Ge1 -0.516 -0.517 -0.517 +1.63", "N2 0.517 0.517 0.517 -1.11", "C3 1.326 1.326 -0.489 +2.25", "C4 1.326 -0.489 1.325 +2.25", "C5 -0.489 1.326 1.326 +2.24", "C6 -1.516 -1.516 0.536 -0.07", "C7 -1.516 0.536 -1.516 -0.08", "C8 0.537 -1.517 -1.517 -0.06", "C9 0.396 2.197 2.197 +0.86", "C10 2.197 0.396 2.196 +0.86", "C11 2.197 2.197 0.396 +0.86", "C12 -1.388 2.181 0.383 +1.07", "C13 -1.388 0.383 2.181 +1.07", "C14 0.383 2.181 -1.388 +1.07", "C15 0.383 -1.388 2.181 +1.07", "C16 2.181 0.383 -1.388 +1.07", "C17 2.181 -1.388 0.383 +1.07"]}, "references": {"Ge_C(0)": "One Ge lies on a 4-fold site of C, with 4 C at 1.77 Å.", "N_C(+1)": "One N lies on a 4-fold site of C, with 4 C at 1.56 Å."}, "primitive_cell_Å": ["0.0000 1.7799 -1.7799", "-1.7799 -1.7799 0.0000", "0.0000 1.7799 1.7799"], "supercell_matrix": [[-3, 0, 3], [-3, 0, -3], [-3, -6, -3]], "nearest_image_Å": 10.7}, "run_times": ["r²SCAN relaxation in VASP, with core levels and a triplet's single point, 3 runs (216 atoms): 222 to 306 s each on 16 vCPUs (AMD EPYC, Intel Xeon).", "r²SCAN relaxation of the perfect cell in VASP, with core levels (216 atoms): 132 s on 16 vCPUs (AMD EPYC).", "r²SCAN single point in VASP, and its Bader charges in critic2 (216 atoms): 308 s on 16 vCPUs (AMD EPYC).", "r²SCAN single points without a core hole and with each, in VASP, from a semilocal warm-up, 4 runs (216 atoms): 161 to 465 s each on 16 vCPUs (AMD EPYC, Intel Xeon).", "HSE06 single point without a core hole, in VASP, from a semilocal warm-up, 4 runs (216 atoms): 305 to 446 s each on 16 vCPUs (AMD EPYC, Intel Xeon).", "HSE06 single point with a core hole, in VASP, from a semilocal warm-up, 6 runs (216 atoms): 340 to 472 s each on 16 vCPUs (AMD EPYC, Intel Xeon).", "PBEsol single points without a core hole and with each, in VASP, from a semilocal warm-up, 4 runs (216 atoms): 110 to 301 s each on 16 vCPUs (AMD EPYC, Intel Xeon).", "PBEsol single point without a core hole, in VASP, from a semilocal warm-up (216 atoms): 38 s on 16 vCPUs (Intel Xeon)."]}